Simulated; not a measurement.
{"formula": "V5O12", "space_group": "C2", "property": "relaxed structure and formation energy", "method": {"name": "r²SCAN+U (U = 1 eV on V)", "program": "dft", "known_error": "On oxides and halides with a U in our tests, it missed measured formation enthalpies by 0.03 eV per atom and volumes by 1% on average. Its competing phases and elements may have used one too. Put on one zero, their energies agreed within 0.13 meV per atom in nine of ten, but about one magnetic run in fifty ended in another state."}, "notes": ["A learned potential took the relaxation's first steps, and DFT finished it. No distortion of lower symmetry was looked for, except any that an order of spins or orbitals brings, so the crystal may be unstable against one.", "The hull is built from a list of measured and predicted phases of these elements, in the same method. Most of those were relaxed by a learned potential and then loosely by DFT, which in a few left the potential's cell as it was.", "The energies of the metals with a U, and of O₂, F₂ and Cl₂, each have a shift that is fitted to measured formation enthalpies.", "A label such as V1 counts that element's sites, in the structure's order.", "The formation energy is relative to V's fitted energy and O₂'s fitted energy.", "The relaxed crystal is itself among the listed phases, one from the Materials Project.", "Its gap is called direct or indirect in the zone of the magnetic cell, which is twice as large as the crystal's primitive cell and folds its bands.", "In our tests on six oxides and oxyhalides of Ti or V with one d electron, the gap in r²SCAN with a U was 0.1 to 0.7 eV too narrow in three, but about 0.8 too wide in the three whose measured gaps are only 0.1 to 0.2 eV.", "r²SCAN+U can choose the wrong magnetic order, or give one to a crystal that really has none.", "A U can give moments to a compound with one d electron that really has none, as it does the metal SrVO₃, and VO₂, whose ions really pair."], "caution": "Some of these results are doubtful; see the notes after them.", "structure": {"cell": {"a": 10.032, "b": 8.586, "c": 5.86, "beta": 110.25}, "sites": [["V", "2a", 0, 0, 0], ["V", "4c", 0.2001, 0.6615, 0.9807], ["V", "4c", 0.2191, 0.4819, 0.5066], ["O", "4c", 0.0999, 0.9939, 0.3267], ["O", "4c", 0.1244, 0.1659, 0.9512], ["O", "4c", 0.1329, 0.567, 0.6968], ["O", "4c", 0.1332, 0.8423, 0.9565], ["O", "4c", 0.1575, 0.5576, 0.2036], ["O", "4c", 0.1818, 0.302, 0.4836]], "relaxed_in": "r²SCAN+U (U = 1 eV on V)", "before_relaxation": {"source": "a calculated one from the Alexandria database", "space_group": "C2", "cell": {"a": 10.184, "b": 8.866, "c": 5.997, "beta": 110.38}, "sites": [["V", "2a", 0, 0, 0], ["V", "4c", 0.1999, 0.6656, 0.9832], ["V", "4c", 0.2165, 0.4887, 0.5082], ["O", "4c", 0.1019, 0.9985, 0.3254], ["O", "4c", 0.124, 0.1655, 0.9508], ["O", "4c", 0.1321, 0.5736, 0.6995], ["O", "4c", 0.133, 0.845, 0.9581], ["O", "4c", 0.1586, 0.5644, 0.207], ["O", "4c", 0.1765, 0.3113, 0.4841]]}}, "values": {"formation_energy_eV_per_atom": -2.277, "energy_above_hull_meV_per_atom": 50, "band_gap_eV": 1.2, "gap_is_direct": false, "least_direct_gap_eV": 1.28, "density_g_per_cm3": 3.13, "volume_Å3_per_atom": 13.93, "magnetic_order": "antiferromagnetic", "kind_of_order_is_decided_in_this_method": true, "net_moment_μB_per_formula_unit": 0.0, "dimensions_of_bonding": 3, "is_polar": true, "nearest_neighbours_Å": {"V–O": 1.58}, "neighbours": {"V1": "6 O (2 at 1.83 and 4 at 1.98 Å) [VO₆ octahedron]", "V2 and V3": "4 O at 1.58 to 1.79 Å [VO₄ tetrahedron, uneven bonds, angles 105 to 118°]", "O1, O3 and O5": "2 V at 1.74 to 1.83 Å (132 to 147° apart)", "O2 and O4": "2 V (1 at 1.66 to 1.68 and 1 at 1.98 Å) (128 to 153° apart)", "O6": "1 V at 1.58 Å"}, "shortest_distances_of_other_pairs_Å": {"V–V": 3.24}, "lowest_mixture_of_other_formulas": [{"formula": "V2O5", "space_group": "P4/n", "share_of_atoms": 0.721, "formation_energy_eV_per_atom": -2.296, "structure_is_from": "our own calculations"}, {"formula": "V6O13", "space_group": "Cm", "share_of_atoms": 0.279, "formation_energy_eV_per_atom": -2.406, "structure_is_from": "the Materials Project"}], "energy_above_that_mixture_meV_per_atom": 50}, "notes_on_the_results": {"notes": ["Through its 6 O, V1 shares corners with 6 V (V–O–V 128 to 153°). Through its 4 O, V2 shares corners with 4 V (V–O–V 128 to 153°). Through its 4 O, V3 shares corners with 3 V (V–O–V 132 to 147°).", "Another structure of this formula, one from the Materials Project in space group P2_1/c, lies 21 meV per atom below the crystal. That structure has a formation energy of −2.299 eV per atom and 14.7 Å³ per atom, and is listed with 68 atoms in its primitive cell. On its own mesh of k-points, that structure's gap is 0.7 eV in r²SCAN+U (a full calculation may find another magnetic order, and a gap that differs by about 1 eV).", "The V₂O₅ in the mixture lies 11 meV per atom below a measured form, which is in space group Pmmn (COD 2020756).", "Occupations of the d shells' natural orbitals, out of 1 for each spin, with U = 1 eV on V: V1, majority 0.96, 0.35, 0.27, 0.26, 0.21 and minority 0.31, 0.26, 0.20, 0.17, 0.11; V2, 0.37, 0.34, 0.31, 0.30, 0.28 in both spins; V3, 0.39, 0.34 × 2, 0.29, 0.25 in both spins.", "The electrons with a U may settle in several states, and this is the lowest that a search found in this cell."]}, "run_times": {"relaxation_and_ground_state": ["The learned potential PET-OMat, first guess at the structure, which DFT may not use (17 atoms): 14 s on 4 vCPUs (AMD EPYC).", "r²SCAN+U single point, 3 runs (17 atoms): from 10 s (75 k-points, light settings) to 19 s (36 k-points, spin-polarised) on 4 vCPUs (AMD EPYC), summing to 48 s.", "r²SCAN+U single point, 16 runs (spin-polarised): from 7 s (34 atoms, 16 k-points, light settings) to 31 s (34 atoms, 90 k-points) on 16 vCPUs (AMD EPYC), summing to 4.8 min.", "r²SCAN+U search for the lowest filling of the orbitals, 2 runs (spin-polarised, light settings): 25 s (34 atoms, 6 k-points) and 34 s (17 atoms, 12 k-points) on 4 vCPUs (AMD EPYC).", "r²SCAN+U relaxation (17 atoms, 75 k-points, spin-polarised, 9 steps): 31 s on 16 vCPUs (AMD EPYC).", "r²SCAN+U single point with band energies, 3 runs (34 atoms, 90 k-points, spin-polarised): from 56 s (bands at 11 k-points) to 2.0 min (bands at 82 k-points) on 16 vCPUs (AMD EPYC), summing to 4.0 min.", "Together these used 2.6 vCPU-hours."]}}